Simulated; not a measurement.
{"material": "amorphous SiO₂/largely crystalline HfO₂ with an oxide layer of 50% Rb and 50% Sr, at 10.9×10¹⁴ cations/cm²", "family": "thinner and thicker dipole layers between amorphous silica and largely crystalline hafnia", "design": {"dopant": "Rb", "codopant": "Sr", "share": 50, "cations": 12}, "added_cations_1e14_per_cm2": {"Rb": 5.44, "Sr": 5.44}, "method": "Learned potentials made this structure. NEP89 quenched the two films, and PET-MAD relaxed them, and then, with every mass set to 25 u, melted the middle of the stack at 5000 K, held it at 3200 K for 4.5 ps, cooled it to 1400 K in 9 ps and then to 100 K, and relaxed it. r²SCAN at 500 eV (PAW, Γ point, dipole correction) then relaxed it for up to 12 steps, towards 0.12 eV/Å. Atoms tagged 0 stayed where the potentials put them, and those tagged 2 moved as one body. The undoped stacks' and crystalline oxides' values were calculated beforehand in the DFT code, with the same PAW files. A threshold shift is the vacuum step of a blank, which is the same stack with a layer of HfO₂, less this stack's. The blank's layer has as many cations as this one. What HSE06 adds to the blank is taken from a blank with eight. No cell was tested for whether bonds still join the silica to the hafnia.", "check_against_measurements": "At this dose the method failed its check. With La, Al and Y, mean shifts from the blank were 0.37 V off, where predicting no shift gives 0.29, though the three came out in the measured order. From the stack with no layer, which wasn't the check's zero, they were 0.20 V off. The measured values were interpolated or scaled from other doses, and the other elements and quantities are unchecked at this one. No measured shift was compared for Rb. Measured with Sr alone, in other stacks: the most negative of five caps of unknown dose (Kirsch et al., Applied Physics Letters, 2008), whose shifts were 0.25 to 0.6 V in size (Sivasubramani et al., VLSI Symposium 2007).", "limits": "There is no silicon channel, gate metal or fixed charge, and the layer was put at the interface by hand. The potentials have no explicit long-range electrostatics. PET-MAD's energies favour large dipoles more than r²SCAN's do, so it probably exaggerates differences between layers. The slab's free faces can set its gap. The melt's height is fixed by an assumed volume for each oxide, which the added thickness mostly repeats.", "note": "This is one small glass. Its step scatters from glass to glass by 0.6 to 1.2 V, depending on the layer, so only the mean of many is a prediction. A state's shares are as the DFT code divides it among the atoms, and another division would give other shares.", "zero_of_the_shifts": "The blank only adds HfO₂ to HfO₂, which should shift nothing, yet its vacuum step lies 0.41 ± 0.05 V from that of the stack with no layer, for an unknown cause. So the zero of these shifts is unsure by about that much, and those from the blank were mostly more negative than the measured ones.", "threshold_shift_of_all_cells_V": {"mean": -2.36, "standard_error": 0.113, "cells": 120, "mean_from_the_stack_with_no_layer": -1.944}, "r2SCAN": {"vacuum_step_hafnia_less_silica_eV": 0.309, "slab_gap_eV": 3.643, "highest_filled_state_shares": {"Si": 0.0, "O": 0.94, "Hf": 0.04, "Rb": 0.0, "Sr": 0.02}, "lowest_empty_state_shares": {"Si": 0.23, "O": 0.68, "Hf": 0.0, "Rb": 0.07, "Sr": 0.02}, "threshold_shift_V": -2.537, "largest_force_left_eV_per_angstrom": 0.127, "dopants": {"Rb": {"effective_coordination_number": 5.56, "oxygen_bond_angstrom": 2.91, "share_of_its_oxygens_on_Si": 0.73, "share_of_its_oxygens_on_Hf": 0.27}, "Sr": {"effective_coordination_number": 4.93, "oxygen_bond_angstrom": 2.472, "share_of_its_oxygens_on_Si": 0.28, "share_of_its_oxygens_on_Hf": 0.72}}, "Si_O_Si_bridges": 44, "oxygens_on_one_Si": 8, "O_O_bonds": 0}, "structure_from_the_learned_potentials": {"cell_angstrom": [10.5, 10.5, 31.0], "elements": "Si O O O O O O Si O Si O O Si O Si Si O O O O O O O Si O Si Si Si O Si O O Si O Si O O O Si Si O O O O O O Si Si O O O O O O Si Si O O O O O Si Si O O O O Si O Si O Si O Hf Hf O Hf Hf Hf O O Hf Hf O O Hf Hf O Hf O O O O O O O Hf O Hf Hf O O O Hf O O O O O O Hf O O Hf O O O Hf O O O Hf O O O Hf O Hf O O O O O O O Hf Hf O Hf Hf O O O O Rb Sr Sr O O Sr O Sr O Sr Sr O O Rb O Rb Rb Rb Rb O O", "tags": "000101010101000101100110101010011100000101101001111000110010110010111110122221212221221211212122211112212211221111111222222112211121212112212111111111111111111111111", "positions_angstrom": [[4.192, 7.309, 6.574], [10.113, 2.678, 7.25], [5.676, 0.878, 5.452], [3.364, 4.558, 12.065], [7.445, 2.252, 6.958], [1.361, 9.3, 15.608], [2.158, 2.069, 6.728], [5.304, 9.772, 11.418], [2.629, 6.923, 6.346], [3.147, 2.99, 12.629], [1.363, 6.406, 8.675], [2.216, 7.64, 10.938], [7.486, 5.762, 8.908], [6.693, 7.176, 8.795], [5.198, 10.013, 6.271], [7.669, 0.958, 10.412], [8.448, 8.192, 6.708], [7.943, 5.467, 10.465], [8.727, 5.987, 13.057], [10.499, 6.681, 6.307], [5.989, 3.708, 5.584], [4.109, 3.363, 9.92], [8.466, 7.948, 11.301], [3.377, 1.341, 7.524], [3.526, 7.777, 13.276], [1.363, 6.176, 7.047], [9.121, 9.13, 10.419], [5.959, 2.256, 6.334], [3.648, 9.884, 11.579], [1.162, 3.162, 7.41], [6.44, 9.789, 7.292], [7.344, 2.248, 11.336], [0.932, 7.203, 10.069], [8.822, 0.04, 11.208], [8.837, 1.728, 7.555], [5.156, 6.067, 6.215], [8.263, 9.516, 9.11], [6.666, 4.734, 7.954], [5.213, 7.354, 9.412], [8.878, 6.92, 14.538], [4.788, 8.552, 5.668], [4.633, 2.231, 12.54], [4.747, 5.918, 10.054], [4.737, 2.256, 7.434], [6.178, 0.263, 10.351], [1.644, 3.34, 8.966], [6.424, 5.077, 6.36], [6.218, 2.79, 12.439], [6.895, 2.562, 13.846], [2.477, 2.97, 14.042], [10.206, 7.819, 14.168], [8.926, 6.031, 8.225], [8.643, 1.626, 9.162], [3.774, 10.405, 6.94], [4.554, 4.595, 10.93], [8.87, 6.392, 11.493], [4.245, 7.67, 8.172], [7.83, 5.786, 5.86], [5.365, 8.354, 10.619], [1.404, 4.589, 6.724], [1.416, 9.332, 12.894], [0.456, 9.312, 14.276], [8.938, 6.659, 6.714], [8.978, 0.225, 6.942], [0.054, 8.59, 9.87], [2.813, 1.052, 9.022], [10.436, 6.208, 10.966], [2.738, 2.479, 9.863], [2.227, 2.308, 11.393], [2.73, 8.627, 12.195], [5.901, 4.278, 11.787], [8.029, 9.513, 7.5], [6.334, 7.986, 18.958], [9.614, 1.612, 25.121], [4.367, 9.446, 24.02], [0.868, 8.007, 25.545], [6.116, 1.61, 25.122], [9.588, 3.293, 21.118], [9.614, 6.862, 25.12], [3.356, 8.09, 19.167], [2.616, 8.329, 23.728], [7.864, 9.448, 24.024], [2.616, 6.858, 25.117], [4.869, 6.852, 21.02], [0.862, 5.566, 25.487], [0.866, 4.195, 24.019], [9.832, 6.693, 21.427], [7.86, 5.568, 25.494], [2.678, 8.58, 20.994], [0.987, 9.564, 21.948], [7.867, 2.76, 25.547], [9.482, 0.198, 19.159], [6.116, 3.081, 23.732], [7.304, 10.489, 17.346], [7.867, 8.01, 25.548], [4.365, 8.007, 25.546], [7.864, 4.198, 24.022], [4.479, 1.638, 21.524], [8.094, 1.633, 18.499], [6.378, 1.053, 21.435], [9.433, 3.022, 19.176], [2.616, 3.078, 23.727], [4.364, 2.757, 25.546], [5.515, 10.007, 18.031], [7.861, 0.319, 25.496], [9.604, 0.359, 23.536], [7.698, 9.682, 21.906], [6.105, 5.062, 19.374], [0.868, 2.757, 25.545], [2.611, 0.354, 23.535], [2.573, 4.995, 21.2], [9.521, 5.412, 20.079], [2.462, 10.446, 20.072], [2.459, 1.287, 21.521], [9.635, 8.382, 20.44], [3.238, 5.256, 19.342], [7.624, 7.895, 14.798], [0.866, 9.445, 24.019], [9.614, 8.333, 23.732], [6.111, 0.358, 23.536], [0.862, 0.316, 25.489], [4.366, 4.196, 24.019], [2.612, 5.604, 23.534], [8.378, 1.593, 21.396], [7.562, 6.909, 21.496], [6.116, 6.859, 25.121], [6.11, 5.607, 23.534], [6.193, 8.38, 21.038], [1.504, 6.871, 21.226], [4.366, 9.222, 21.928], [4.366, 0.316, 25.492], [0.69, 4.389, 21.935], [6.117, 8.332, 23.732], [4.43, 4.398, 21.895], [9.603, 5.608, 23.535], [6.244, 5.313, 21.361], [9.672, 10.413, 21.197], [9.615, 3.083, 23.732], [2.616, 1.609, 25.119], [4.702, 6.521, 18.674], [4.365, 5.565, 25.49], [7.928, 2.798, 16.97], [7.852, 4.149, 21.918], [0.396, 1.629, 21.356], [5.268, 3.285, 15.868], [5.245, 7.439, 14.923], [7.622, 10.417, 14.394], [6.592, 2.133, 19.651], [9.916, 0.025, 14.256], [8.242, 4.929, 17.961], [4.237, 0.989, 17.783], [2.46, 9.609, 17.607], [2.427, 3.041, 20.546], [8.705, 8.628, 18.207], [4.476, 3.001, 19.288], [9.135, 5.903, 15.763], [5.952, 9.835, 12.858], [3.589, 0.27, 14.444], [4.654, 8.959, 16.639], [1.756, 5.853, 14.174], [10.052, 3.24, 11.035], [9.465, 3.096, 14.716], [1.229, 2.217, 18.221], [4.892, 5.938, 16.843], [5.975, 10.182, 20.066]]}, "structure_after_r2SCAN": {"cell_angstrom": [10.5, 10.5, 31.0], "elements": "Si O O O O O O Si O Si O O Si O Si Si O O O O O O O Si O Si Si Si O Si O O Si O Si O O O Si Si O O O O O O Si Si O O O O O O Si Si O O O O O Si Si O O O O Si O Si O Si O Hf Hf O Hf Hf Hf O O Hf Hf O O Hf Hf O Hf O O O O O O O Hf O Hf Hf O O O Hf O O O O O O Hf O O Hf O O O Hf O O O Hf O O O Hf O Hf O O O O O O O Hf Hf O Hf Hf O O O O Rb Sr Sr O O Sr O Sr O Sr Sr O O Rb O Rb Rb Rb Rb O O", "tags": "000101010101000101100110101010011100000101101001111000110010110010111110122221212221221211212122211112212211221111111222222112211121212112212111111111111111111111111", "positions_angstrom": [[4.192, 7.309, 6.574], [10.113, 2.678, 7.25], [5.676, 0.878, 5.452], [3.345, 4.592, 12.05], [7.445, 2.252, 6.958], [1.29, 9.017, 15.459], [2.158, 2.069, 6.728], [5.361, 9.781, 11.348], [2.629, 6.923, 6.346], [3.149, 3.043, 12.642], [1.363, 6.406, 8.675], [2.258, 7.73, 10.81], [7.486, 5.762, 8.908], [6.693, 7.176, 8.795], [5.198, 10.013, 6.271], [7.65, 0.969, 10.361], [8.448, 8.192, 6.708], [7.955, 5.455, 10.444], [8.749, 5.936, 12.968], [10.499, 6.681, 6.307], [5.989, 3.708, 5.584], [4.103, 3.371, 9.91], [8.447, 7.943, 11.256], [3.377, 1.341, 7.524], [3.623, 7.833, 13.082], [1.363, 6.176, 7.047], [9.115, 9.149, 10.426], [5.959, 2.256, 6.334], [3.73, 9.96, 11.437], [1.162, 3.162, 7.41], [6.44, 9.789, 7.292], [7.244, 2.325, 11.122], [0.942, 7.25, 10.039], [8.787, 0.066, 11.204], [8.837, 1.728, 7.555], [5.156, 6.067, 6.215], [8.263, 9.516, 9.11], [6.666, 4.734, 7.954], [5.213, 7.354, 9.412], [9.188, 6.912, 14.315], [4.788, 8.552, 5.668], [4.662, 2.32, 12.541], [4.708, 5.928, 10.018], [4.737, 2.256, 7.434], [6.185, 0.25, 10.257], [1.644, 3.34, 8.966], [6.424, 5.077, 6.36], [6.244, 2.858, 12.326], [7.083, 2.585, 13.622], [2.487, 2.975, 14.057], [10.384, 7.798, 13.629], [8.926, 6.031, 8.225], [8.643, 1.626, 9.162], [3.774, 10.405, 6.94], [4.521, 4.623, 10.912], [8.9, 6.4, 11.431], [4.245, 7.67, 8.172], [7.83, 5.786, 5.86], [5.408, 8.333, 10.616], [1.404, 4.589, 6.724], [1.574, 9.498, 12.761], [0.551, 9.277, 14.052], [8.938, 6.659, 6.714], [8.978, 0.225, 6.942], [0.047, 8.63, 9.859], [2.813, 1.052, 9.022], [10.449, 6.234, 10.888], [2.74, 2.476, 9.876], [2.232, 2.332, 11.407], [2.807, 8.702, 12.051], [5.894, 4.364, 11.748], [8.029, 9.513, 7.5], [6.659, 7.84, 18.226], [10.08, 1.328, 24.362], [4.832, 9.162, 23.26], [1.333, 7.723, 24.785], [6.58, 1.327, 24.362], [10.109, 3.029, 20.419], [10.08, 6.578, 24.36], [3.644, 7.896, 18.487], [3.082, 8.045, 22.968], [8.329, 9.165, 23.264], [3.081, 6.574, 24.358], [5.291, 6.632, 20.281], [1.327, 5.282, 24.727], [1.331, 3.911, 23.259], [10.273, 6.546, 20.688], [8.326, 5.284, 24.734], [3.118, 8.321, 20.372], [1.34, 9.146, 21.205], [8.332, 2.477, 24.788], [10.01, -0.044, 18.38], [6.581, 2.797, 22.972], [7.653, 10.374, 16.719], [8.332, 7.726, 24.788], [4.83, 7.723, 24.786], [8.329, 3.914, 23.262], [4.977, 1.475, 20.842], [8.633, 1.432, 17.867], [6.868, 0.867, 20.744], [10.038, 2.791, 18.466], [3.081, 2.795, 22.967], [4.828, 2.474, 24.786], [5.872, 9.901, 17.42], [8.326, 0.035, 24.736], [10.069, 0.075, 22.777], [8.19, 9.425, 21.143], [6.499, 4.907, 18.593], [1.333, 2.473, 24.786], [3.076, 0.07, 22.776], [3.016, 4.781, 20.481], [10.043, 5.127, 19.467], [2.957, 10.213, 19.552], [2.943, 1.17, 20.844], [10.047, 8.107, 19.549], [3.609, 5.048, 18.58], [8.026, 7.914, 14.784], [1.331, 9.161, 23.26], [10.079, 8.049, 22.972], [6.576, 0.074, 22.776], [1.327, 0.032, 24.729], [4.83, 3.912, 23.259], [3.077, 5.32, 22.775], [8.886, 1.322, 20.538], [8.005, 6.669, 20.737], [6.581, 6.575, 24.361], [6.575, 5.324, 22.774], [6.643, 8.166, 20.292], [1.934, 6.592, 20.522], [4.854, 8.959, 21.207], [4.831, 0.032, 24.732], [1.222, 4.059, 21.226], [6.582, 8.048, 22.973], [4.89, 4.166, 21.122], [10.068, 5.324, 22.775], [6.702, 5.091, 20.612], [10.146, 10.129, 20.402], [10.08, 2.799, 22.972], [3.081, 1.325, 24.359], [5.034, 6.402, 17.978], [4.83, 5.281, 24.731], [8.421, 2.605, 16.337], [8.271, 3.85, 21.143], [0.881, 1.338, 20.703], [5.68, 3.335, 15.653], [5.633, 7.486, 14.349], [7.76, 10.627, 14.274], [7.08, 1.968, 18.951], [10.05, 0.012, 14.118], [8.719, 4.726, 17.475], [4.609, 0.926, 17.168], [2.665, 9.706, 17.243], [2.862, 2.835, 19.762], [9.204, 8.463, 17.221], [4.965, 2.828, 18.708], [9.692, 5.978, 15.526], [6.05, 9.817, 12.77], [3.746, 0.267, 14.313], [4.906, 8.924, 16.059], [2.237, 6.246, 14.882], [10.034, 3.332, 10.883], [9.976, 2.941, 14.251], [1.922, 3.132, 17.166], [5.016, 5.923, 16.103], [6.379, 10.015, 19.417]]}, "run_times": ["melt and quench of 2 cells with the learned potential PET-MAD, 64 runs (165 atoms): 2,137 to 5,387 s each on 4 vCPUs (AMD EPYC, Intel Xeon).", "r²SCAN relaxation, 121 runs (165 atoms): 129 to 1,321 s each on 16 vCPUs (AMD EPYC, Intel Xeon).", "HSE06 single point, 4 runs (165 atoms): 450 to 978 s each on 16 vCPUs (AMD EPYC, Intel Xeon)."]}